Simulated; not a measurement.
{"formula": "KIBr6", "space_group": "P1", "property": "spin–orbit splittings at the band edges", "method": {"name": "r²SCAN with spin–orbit coupling", "program": "dft", "known_error": "In our tests on 11 semiconductors with no atom heavier than tellurium, r²SCAN's split-off energies were typically 5% under the measured ones (in Carrier and Wei, arXiv:cond-mat/0403409), while its gaps are usually too narrow, and its spin splittings have had only one test against measurement (Sakano et al., arXiv:1205.3005)."}, "notes": ["The bands, and so the gap, were made self-consistent with spin–orbit coupling, with no atom moved.", "Coordinates of k are in the reciprocal axes of the conventional cell.", "The remaining notes are on the crystal's structure and ground state.", "The gap of a halide in r²SCAN+rVV10 is typically 25 to 35% too narrow, by our tests."], "caution": "The crystal's structure or ground state is in some doubt; see the notes after the results.", "values": {"r²SCAN_gap_without_the_coupling_eV": 1.6, "r²SCAN_gap_with_the_coupling_eV": 1.55, "valence_top_at": "zone-boundary point k = (0.5, 0, 0)", "conduction_bottom_at": "near k = (0.03, −0.48, 0.5)", "valence_spin_splitting_meV": 0, "valence_spin_splitting_coefficient_α_eV_Å": 0.05, "conduction_spin_splitting_meV": 8, "conduction_spin_splitting_coefficient_α_eV_Å": 0.17}, "structure": {"cell": {"a": 5.174, "b": 6.771, "c": 8.821, "alpha": 114.02, "beta": 90.37, "gamma": 98.01}, "sites": [["K", "1a", 0, 0, 0], ["I", "1a", 1.2782, 0.661, 0.298], ["Br", "1a", 0.4082, 0.68, 0.0017], ["Br", "1a", 0.5506, 0.323, 0.2327], ["Br", "1a", 0.5677, 0.0423, 0.7338], ["Br", "1a", 0.9281, 0.3335, 0.8319], ["Br", "1a", 0.9965, 0.9815, 0.3641], ["Br", "1a", 1.1556, 0.6355, 0.5833]], "relaxed_in": "r²SCAN+rVV10", "starting_structure": "a calculated one from the Open Quantum Materials Database"}, "ground_state": {"method": "r²SCAN+rVV10", "program": "dft", "energy_above_hull_meV_per_atom": 28, "magnetic_order": "none"}, "notes_on_the_results": {"notes": ["Without the coupling, neither edge is a threefold level that lies clear of the other bands, so no split-off energy is given.", "Spins at the valence edge: the band's two branches lie within 1 meV of each other. Near the zone-boundary point k = (0.5, 0, 0) they part by 2αk, with a linear coefficient α of 0.05 eV Å roughly along [3 −2 0] and next to nothing across it. The spins keep mostly to one axis, roughly along [1 −2 0]. Their component along it makes up 96% of their squared length, with each direction of k weighted by its splitting squared. Rashba's pattern makes up 8% of the spins' squared length, with the same weights.", "Spins at the conduction edge: the band's two branches lie 7.9 meV apart. The edge lies 0.047 Å⁻¹ from the zone-boundary point k = (0, 0.5, −0.5), where time reversal makes them meet, and 2.3 meV lower than the band there. Near that point they part by 2αk, with a linear coefficient α of 0.17 eV Å roughly along [3 1 −3] and next to nothing across it. The edge's offset is partly in a direction with less splitting, and parts the levels only as 0.024 Å⁻¹ would at the largest α. The spins keep mostly to one axis, roughly along [3 2 1]. Their component along it makes up 98% of their squared length, with each direction of k weighted by its splitting squared. Rashba's pattern makes up 47% of the spins' squared length, with the same weights.", "The remaining notes are on the crystal's structure and ground state.", "The crystal's relaxation moved far from the starting structure.", "Started from a learned potential's guess instead, DFT relaxes the crystal into another form, with space group P1 and 35.88 Å³ per atom, which is 5 meV per atom lower.", "Another structure of this formula, one built by analogy with a form of KAuBr₆, in space group P-1, lies 21 meV per atom below the crystal."]}, "run_times": {"this_property": ["r²SCAN single point (8 atoms, 45 k-points): 14 s on 4 vCPUs (Intel Xeon).", "r²SCAN single point (8 atoms, 160 k-points): 14 s on 16 vCPUs (Intel Xeon).", "r²SCAN single point with band energies (8 atoms, 45 k-points, bands at 100 k-points): 9 s on 16 vCPUs (Intel Xeon).", "r²SCAN single point with band energies (8 atoms, 45 k-points, bands at 36 k-points): 15 s on 4 vCPUs (Intel Xeon).", "r²SCAN+SOC single point with band energies (8 atoms, 45 k-points, with a search for the band edges over many further k-points): 34 s on 16 vCPUs (Intel Xeon).", "Together these used 17 vCPU-minutes."]}}